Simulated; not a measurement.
{"formula": "AgAlS2", "space_group": "I-42d", "property": "lattice thermal conductivity", "of": {"temperature_K": 600}, "method": {"name": "the phonons' Boltzmann equation with three-phonon, four-phonon and isotope scattering, and wave-like tunnelling between branches, on forces from r²SCAN", "program": "The DFT code, phono3py 4.13 and FourPhonon 1.3, with our own scripts for the force constants", "known_error": "In our tests near 300 K, some in PBEsol, crystals that were too anharmonic for this method or had imaginary modes came out at 0.3 to 4 times the measured value."}, "notes": ["Wavevectors q are in the reciprocal axes of the conventional cell.", "The remaining notes are on the crystal's structure and ground state.", "r²SCAN puts Cu's and Ag's filled d levels too high, so such a compound's gap is typically 0.6 to 1.1 eV too narrow, and can close."], "caution": "Some of these results are doubtful; see the notes after them.", "values": {"conductivity_W_per_m_K": null}, "structure": {"cell": {"a": 5.73, "c": 10.345}, "sites": [["Ag", "4a", 0, 0, 0], ["Al", "4b", 0, 0, 0.5], ["S", "8d", 0.2952, 0.25, 0.125]], "relaxed_in": "r²SCAN", "starting_structure": "a calculated one from the Open Quantum Materials Database"}, "ground_state": {"method": "r²SCAN", "program": "dft", "energy_above_hull_meV_per_atom": 0, "magnetic_order": "none"}, "notes_on_the_results": {"notes": ["The conductivity isn't settled, since at 600 K the calculated widths of its phonons are on average 9.9% of their frequencies, and we trust this perturbation theory only up to 8%. The fitted force constants give no imaginary phonon.", "The solution itself came to 0.67 W/(m K), as a mean over directions. That and the figures below may be far off, and count as no values. In our tests, crystals that were too anharmonic mostly came out at 0.4 to 0.9 times their measured conductivities, but CuI at 4 times. The force constants were fitted to the forces in 140 randomly displaced supercells, with Born charges found by perturbation theory with r²SCAN.", "By direction, the solution came to 0.68 W/(m K) in the plane of a and b, and 0.65 along c.", "The heat capacity is 1.88 MJ/(m³ K). In displacements as large as classical thermal motion's, the cubic forces are 29% of the harmonic ones. The strongest bonds set that figure, which says little of a loosely held atom. Over all the modes, most of which carry little heat, the phonons' widths are on average 9.9% of their frequencies. Four-phonon collisions make 43% of the scattering of those that carry the heat.", "Half of the heat is carried by phonons below 39 cm⁻¹, and nine tenths below 344, in a spectrum that reaches 490 and whose widest gap runs from 253 to 293. Half is carried by free paths of over 2.2 nm, in modes that hold 1.7% of the heat capacity. Half is carried by phonons that are faster than 1.7 km/s, and half by those that live longer than 1.9 ps. These medians follow whichever modes still carry the heat, so more scattering can raise them.", "By frequency, in steps of 50 cm⁻¹ from zero, the shares of the heat are 58, 9, 9, 5, 3, 0, 7, 3 and 2%, with 4% above 450. By branch, counted from the lowest at each wavevector, the first 6 carry 20, 26, 10, 4, 4 and 3%, and the other 18 together 33%.", "These are the 8 modes with the largest shares of the heat on this mesh of 1,210 wavevectors, each with its number of equivalent wavevectors, its frequency, speed and lifetime, and their joint share: branch 2 at q = (1/11, 0, 0), ×4, 13 cm⁻¹, 2.5 km/s, 60 ps, 12.2%; branch 1 at q = (1/11, 0, 1/5), ×8, 15 cm⁻¹, 1.7 km/s, 18 ps, 3.6%; branch 3 at q = (1/11, 0, 0), ×4, 25 cm⁻¹, 4.6 km/s, 4.6 ps, 3.1%; branch 3 at q = (0, 0, 1/5), ×2, 28 cm⁻¹, 3.7 km/s, 8.3 ps, 2.5%; branch 1 at q = (1/11, 1/11, 1/5), ×8, 19 cm⁻¹, 1.7 km/s, 14 ps, 2.2%; branch 2 at q = (2/11, 1/11, 1/5), ×16, 28 cm⁻¹, 2.0 km/s, 4.7 ps, 1.8%; branch 1 at q = (1/11, 0, 0), ×4, 12 cm⁻¹, 2.2 km/s, 11 ps, 1.8%; branch 2 at q = (2/11, 0, 0), ×4, 26 cm⁻¹, 2.1 km/s, 15 ps, 1.7%. The modes nearest Γ also stand for the longer waves that the mesh misses, so their shares, and those of the lowest frequencies, depend on the mesh. The four-phonon rates are sampled at random, so the lifetime and share of a mode that is scattered mostly that way can be far off.", "It would be 65% higher without four-phonon scattering, the same with one isotope of each element, and the same by relaxation times. Tunnelling between modes gives 38% of it, or 0.26 W/(m K), which is left out of the shares of the heat above. Our own correction for the longest sound waves, which phono3py's mesh samples poorly, gives 7% of the conductivity. In grains of 100 nm, whose walls scatter every phonon, it is 0.61 W/(m K), or 91% as much. Of the heat in those grains, tunnelling aside, half is carried below 48 cm⁻¹ and nine tenths below 348, and the lowest three branches carry 48%. With the bulk crystal's tunnelling, the conductivity within such a grain is 0.60 W/(m K) along a, 0.60 along b and 0.62 along c. Tunnelling isn't calculated again for the mean values without four-phonon scattering, with one isotope of each element and in grains, but is held at 0.26 W/(m K).", "By the fitted force constants, the lowest optical mode at Γ is 38 cm⁻¹, moving the atoms mostly perpendicular to c, with 84% of its kinetic energy on Ag and 14% on S; and the lowest mode of the waves that double the cell, at q = (1/2, 0, 1/2), is 35 cm⁻¹, with 78% of its kinetic energy on Ag and 17% on S. Under 40 cm⁻¹ the fit can be off by tens of cm⁻¹, and can hide a weak instability.", "At 600 K its phonons are strongly damped. Heat then also shifts their frequencies, which is left out, and can change the value by a third or more.", "A separate calculation of its harmonic spectrum, by frozen waves, found no imaginary mode at its own wavevectors.", "The remaining notes are on the crystal's structure and ground state.", "The crystal's relaxation began in space group Cc with 8 atoms in the primitive cell, and ended within 0.03 Å of the higher symmetry of space group I-42d."]}, "run_times": {"this_property": ["Drawing of randomly displaced supercells: 1 s on 4 vCPUs (Intel Xeon).", "r²SCAN single point, 68 runs: from 8 s (40 atoms, 9 k-points) to 15 s (40 atoms, 12 k-points) on 16 vCPUs (AMD EPYC), summing to 13 min.", "r²SCAN single point, 76 runs: from 12 s (24 atoms, 12 k-points) to 26 s (32 atoms, 12 k-points) on 4 vCPUs (AMD EPYC), summing to 23 min.", "r²SCAN DFPT permittivity and Born charges with their ground state (8 atoms, 100 k-points, further k-points of its own for the field's response): 32 s on 16 vCPUs (AMD EPYC).", "phono3py and FourPhonon, phonon Boltzmann transport with three-phonon scattering and randomly sampled four-phonon processes, after a fit of force constants to given forces (8 atoms, 1,210 three-phonon q-points): 2.5 min on 16 vCPUs (AMD EPYC).", "Together these used 5.7 vCPU-hours."]}}